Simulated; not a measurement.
{"formula": "GdLu3S6", "space_group": "P2_1/m", "property": "infrared spectrum", "method": {"name": "r²SCAN, from the harmonic vibrations at Γ and the Born charges, with those charges from Berry phases, and with the electronic permittivity in PBEsol", "program": "dft", "known_error": "In our tests of r²SCAN on 200 measured infrared and Raman lines of 41 crystals, half of the frequencies were within 1.6% and nine in ten within 7%, soft ones worst, but no intensity was compared with a measurement; none of those tests was on a magnet."}, "notes": ["By symmetry, the optical modes are 20Ag + 10Bg, seen in Raman spectra alone; and 9Au + 18Bu, seen in infrared spectra alone.", "Only a few kinds of bond are examined in naming a mode's motion, so it may also stretch others.", "The lines are at their harmonic, transverse frequencies. Stability away from Γ wasn't calculated. Intensities are areas, averaged over directions and for a mole of the formula as it's written. A relative one has the largest as 100, and is null where symmetry forbids the line. Brackets give the direction of the field that is absorbed. Only the main shares of the kinetic energy are given.", "The remaining notes are on the crystal's structure and ground state.", "The gap in r²SCAN is typically 20 to 30% too narrow, by our tests.", "r²SCAN can choose the wrong magnetic order, or give one to a crystal that really has none."], "caution": "Some of these results are doubtful; see the notes after them.", "structure": {"cell": {"a": 10.881, "b": 3.884, "c": 11.114, "beta": 109.04}, "sites": [["Gd", "2e", 0.0472, 0.25, 0.1941], ["Lu", "2e", 0.161, 0.25, 0.5859], ["Lu", "2e", 0.4383, 0.25, 0.333], ["Lu", "2e", 0.6815, 0.25, 0.0014], ["S", "2e", 0.1153, 0.25, 0.9635], ["S", "2e", 0.3948, 0.25, 0.5602], ["S", "2e", 0.4769, 0.25, 0.1126], ["S", "2e", 0.7379, 0.25, 0.7728], ["S", "2e", 0.8038, 0.25, 0.2507], ["S", "2e", 0.9188, 0.25, 0.5945]], "relaxed_in": "r²SCAN", "starting_structure": "a measured one from the Crystallography Open Database"}, "values": {"infrared_active_lines": 27, "strongest_line_cm-1": 186, "its_intensity_km_per_mol": 1286, "total_intensity_km_per_mol": 4675, "highest_polar_longitudinal_frequency_cm-1": 355, "lines": [{"frequency_cm-1": 41, "symmetry": "Au (∥ b)", "relative_intensity": 0, "raman_active": false, "kinetic_energy": "Lu 79%, S 18%"}, {"frequency_cm-1": 59, "symmetry": "Au (∥ b)", "relative_intensity": 0, "raman_active": false, "kinetic_energy": "Lu 89%"}, {"frequency_cm-1": 60, "symmetry": "Bg", "relative_intensity": null, "raman_active": true, "kinetic_energy": "Lu 89%"}, {"frequency_cm-1": 62, "symmetry": "Ag", "relative_intensity": null, "raman_active": true, "kinetic_energy": "Lu 77%, Gd 15%"}, {"frequency_cm-1": 63, "symmetry": "Bu (⊥ b)", "relative_intensity": 0, "raman_active": false, "kinetic_energy": "Lu 76%"}, {"frequency_cm-1": 66, "symmetry": "Bg", "relative_intensity": null, "raman_active": true, "kinetic_energy": "Lu 76%"}, {"frequency_cm-1": 68, "symmetry": "Ag", "relative_intensity": null, "raman_active": true, "kinetic_energy": "Lu 78%"}, {"frequency_cm-1": 69, "symmetry": "Bu (⊥ b)", "relative_intensity": 0, "raman_active": false, "kinetic_energy": "Lu 65%, Gd 27%"}, {"frequency_cm-1": 70, "symmetry": "Bg", "relative_intensity": null, "raman_active": true, "kinetic_energy": "Lu 72%, Gd 21%"}, {"frequency_cm-1": 71, "symmetry": "Au (∥ b)", "relative_intensity": 0, "raman_active": false, "kinetic_energy": "Gd 71%, Lu 24%"}, {"frequency_cm-1": 75, "symmetry": "Bg", "relative_intensity": null, "raman_active": true, "kinetic_energy": "Gd 61%, Lu 36%"}, {"frequency_cm-1": 78, "symmetry": "Ag", "relative_intensity": null, "raman_active": true, "kinetic_energy": "Lu 78%"}, {"frequency_cm-1": 96, "symmetry": "Bu (⊥ b)", "relative_intensity": 0, "raman_active": false, "kinetic_energy": "Lu 64%, Gd 25%"}, {"frequency_cm-1": 97, "symmetry": "Ag", "relative_intensity": null, "raman_active": true, "kinetic_energy": "Lu 54%, Gd 35%"}, {"frequency_cm-1": 110, "symmetry": "Ag", "relative_intensity": null, "raman_active": true, "kinetic_energy": "Lu 82%"}, {"frequency_cm-1": 114, "symmetry": "Bu (⊥ b)", "relative_intensity": 2, "raman_active": false, "kinetic_energy": "Lu 72%, Gd 18%"}, {"frequency_cm-1": 119, "symmetry": "Ag", "relative_intensity": null, "raman_active": true, "kinetic_energy": "Gd 60%, Lu 35%"}, {"frequency_cm-1": 122, "symmetry": "Bu (⊥ b)", "relative_intensity": 0, "raman_active": false, "kinetic_energy": "Lu 48%, Gd 40%"}, {"frequency_cm-1": 124, "symmetry": "Ag", "relative_intensity": null, "raman_active": true, "kinetic_energy": "Lu 69%, Gd 22%"}, {"frequency_cm-1": 130, "symmetry": "Bu (⊥ b)", "relative_intensity": 2, "raman_active": false, "kinetic_energy": "Lu 72%, Gd 17%"}, {"frequency_cm-1": 149, "symmetry": "Ag", "relative_intensity": null, "raman_active": true, "kinetic_energy": "Lu 61%, Gd 20%, S 19%"}, {"frequency_cm-1": 174, "symmetry": "Ag", "relative_intensity": null, "raman_active": true, "kinetic_energy": "S 82%"}, {"frequency_cm-1": 177, "symmetry": "Bu (⊥ b)", "relative_intensity": 43, "raman_active": false, "kinetic_energy": "S 82%"}, {"frequency_cm-1": 184, "symmetry": "Bu (⊥ b)", "relative_intensity": 58, "raman_active": false, "kinetic_energy": "S 84%", "motion": "stretches Lu–S"}, {"frequency_cm-1": 186, "symmetry": "Au (∥ b)", "relative_intensity": 100, "raman_active": false, "kinetic_energy": "S 81%", "motion": "stretches Lu–S"}, {"frequency_cm-1": 188, "symmetry": "Au (∥ b)", "relative_intensity": 17, "raman_active": false, "kinetic_energy": "S 88%", "motion": "stretches Lu–S"}, {"frequency_cm-1": 203, "symmetry": "Ag", "relative_intensity": null, "raman_active": true, "kinetic_energy": "S 91%", "motion": "stretches Lu–S"}, {"frequency_cm-1": 203, "symmetry": "Bg", "relative_intensity": null, "raman_active": true, "kinetic_energy": "S 93%", "motion": "stretches Lu–S"}, {"frequency_cm-1": 205, "symmetry": "Bu (⊥ b)", "relative_intensity": 19, "raman_active": false, "kinetic_energy": "S 91%", "motion": "stretches Lu–S"}, {"frequency_cm-1": 207, "symmetry": "Au (∥ b)", "relative_intensity": 3, "raman_active": false, "kinetic_energy": "S 90%", "motion": "stretches Lu–S"}, {"frequency_cm-1": 211, "symmetry": "Bu (⊥ b)", "relative_intensity": 40, "raman_active": false, "kinetic_energy": "S 88%", "motion": "stretches Lu–S"}, {"frequency_cm-1": 220, "symmetry": "Ag", "relative_intensity": null, "raman_active": true, "kinetic_energy": "S 88%", "motion": "stretches Lu–S"}, {"frequency_cm-1": 220, "symmetry": "Bg", "relative_intensity": null, "raman_active": true, "kinetic_energy": "S 98%", "motion": "stretches Lu–S"}, {"frequency_cm-1": 222, "symmetry": "Bg", "relative_intensity": null, "raman_active": true, "kinetic_energy": "S 94%", "motion": "stretches Lu–S"}, {"frequency_cm-1": 224, "symmetry": "Au (∥ b)", "relative_intensity": 3, "raman_active": false, "kinetic_energy": "S 96%", "motion": "stretches Lu–S"}, {"frequency_cm-1": 228, "symmetry": "Bu (⊥ b)", "relative_intensity": 27, "raman_active": false, "kinetic_energy": "S 86%", "motion": "stretches Lu–S"}, {"frequency_cm-1": 230, "symmetry": "Ag", "relative_intensity": null, "raman_active": true, "kinetic_energy": "S 93%", "motion": "stretches Lu–S"}, {"frequency_cm-1": 231, "symmetry": "Bg", "relative_intensity": null, "raman_active": true, "kinetic_energy": "S 98%", "motion": "stretches Lu–S"}, {"frequency_cm-1": 234, "symmetry": "Au (∥ b)", "relative_intensity": 2, "raman_active": false, "kinetic_energy": "S 93%", "motion": "stretches Lu–S"}, {"frequency_cm-1": 240, "symmetry": "Ag", "relative_intensity": null, "raman_active": true, "kinetic_energy": "S 98%", "motion": "stretches Lu–S"}, {"frequency_cm-1": 240, "symmetry": "Bu (⊥ b)", "relative_intensity": 16, "raman_active": false, "kinetic_energy": "S 91%", "motion": "stretches Lu–S"}, {"frequency_cm-1": 250, "symmetry": "Bg", "relative_intensity": null, "raman_active": true, "kinetic_energy": "S 93%", "motion": "stretches Lu–S"}, {"frequency_cm-1": 254, "symmetry": "Au (∥ b)", "relative_intensity": 5, "raman_active": false, "kinetic_energy": "S 96%", "motion": "stretches Lu–S"}, {"frequency_cm-1": 255, "symmetry": "Ag", "relative_intensity": null, "raman_active": true, "kinetic_energy": "S 97%"}, {"frequency_cm-1": 257, "symmetry": "Bg", "relative_intensity": null, "raman_active": true, "kinetic_energy": "S 94%", "motion": "stretches Lu–S"}, {"frequency_cm-1": 257, "symmetry": "Bu (⊥ b)", "relative_intensity": 7, "raman_active": false, "kinetic_energy": "S 94%", "motion": "stretches Lu–S"}, {"frequency_cm-1": 263, "symmetry": "Ag", "relative_intensity": null, "raman_active": true, "kinetic_energy": "S 98%", "motion": "stretches Lu–S"}, {"frequency_cm-1": 274, "symmetry": "Ag", "relative_intensity": null, "raman_active": true, "kinetic_energy": "S 92%", "motion": "stretches Lu–S"}, {"frequency_cm-1": 286, "symmetry": "Bu (⊥ b)", "relative_intensity": 0, "raman_active": false, "kinetic_energy": "S 97%", "motion": "stretches Lu–S"}, {"frequency_cm-1": 291, "symmetry": "Bu (⊥ b)", "relative_intensity": 0, "raman_active": false, "kinetic_energy": "S 91%", "motion": "stretches Lu–S"}, {"frequency_cm-1": 302, "symmetry": "Ag", "relative_intensity": null, "raman_active": true, "kinetic_energy": "S 96%", "motion": "stretches Lu–S"}, {"frequency_cm-1": 304, "symmetry": "Bu (⊥ b)", "relative_intensity": 1, "raman_active": false, "kinetic_energy": "S 94%"}, {"frequency_cm-1": 312, "symmetry": "Ag", "relative_intensity": null, "raman_active": true, "kinetic_energy": "S 96%", "motion": "stretches Lu–S"}, {"frequency_cm-1": 313, "symmetry": "Bu (⊥ b)", "relative_intensity": 7, "raman_active": false, "kinetic_energy": "S 95%", "motion": "stretches Lu–S"}, {"frequency_cm-1": 341, "symmetry": "Ag", "relative_intensity": null, "raman_active": true, "kinetic_energy": "S 97%", "motion": "stretches Lu–S"}, {"frequency_cm-1": 343, "symmetry": "Bu (⊥ b)", "relative_intensity": 10, "raman_active": false, "kinetic_energy": "S 97%", "motion": "stretches Lu–S"}, {"frequency_cm-1": 354, "symmetry": "Ag", "relative_intensity": null, "raman_active": true, "kinetic_energy": "S 95%", "motion": "stretches Lu–S"}]}, "ground_state": {"method": "r²SCAN", "program": "dft", "energy_above_hull_meV_per_atom": 3, "magnetic_order": "ferromagnetic", "kind_of_order_is_decided_in_this_method": false}, "notes_on_the_results": {"notes": ["HSE06 gave no electronic permittivity. The response to a field didn't converge with the k-points of our usual mesh, and no finer one was run. So PBEsol stood in for HSE06. In our tests PBEsol+U's value was 8 to 34% above HSE06's in seven magnets, and 81% in one with a narrow gap, so it doesn't compare well with another crystal's in HSE06.", "The Born charges, as means over directions and each element's atoms, are 3.89 for Gd, 3.79 for Lu and −2.54 for S. A line's dipole needn't follow from the mean Born charges, since their principal values run from 2.98 to 4.50 for Lu and from −3.25 to −1.81 for S.", "The remaining notes are on the crystal's structure and ground state.", "The magnetic order is undecided, since the lowest states are too close to rank with confidence.", "The gap depends on the order: in r²SCAN and on the same k-points, another state, with opposed spins and no net moment, has a gap that is 0.05 eV wider."]}, "run_times": {"this_property": ["r²SCAN finite-difference Γ-point phonons with their ground state (20 atoms, 56 k-points, spin-polarised): 15 min on 16 vCPUs (AMD EPYC).", "r²SCAN single point with Berry-phase polarisation, 41 runs (20 atoms, 160 k-points, spin-polarised): 36 s to 3.0 min each on 16 vCPUs, summing to 57 min.", "HSE06 single point (20 atoms, 18 k-points, spin-polarised): 70 s on 16 vCPUs (AMD EPYC).", "HSE06 DFPT permittivity and Born charges with their ground state (20 atoms, 18 k-points, spin-polarised): 51 min on 32 vCPUs (Intel Xeon).", "PBEsol single point (20 atoms, 24 k-points, spin-polarised): 29 s on 4 vCPUs (AMD EPYC).", "PBEsol single point (20 atoms, 90 k-points, spin-polarised): 21 s on 16 vCPUs (AMD EPYC).", "PBEsol single point with band energies, 2 runs (20 atoms, 90 k-points, spin-polarised): 20 s (bands at 5 k-points) and 43 s (bands at 114 k-points) on 16 vCPUs (AMD EPYC).", "PBEsol DFPT permittivity and Born charges with their ground state (20 atoms, 56 k-points, further k-points of its own for the field's response, spin-polarised): 2.9 min on 16 vCPUs (AMD EPYC).", "Together these used 48 vCPU-hours."]}}